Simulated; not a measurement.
{"formula": "Cs4CaMg3F12", "space_group": "R-3m", "property": "band gap", "method": {"name": "HSE06, without phonons or spin–orbit coupling, but for the values that name the coupling", "program": "dft"}, "notes": ["HSE06's band edges were sought on its k-mesh, at points where the ground state's bands lie at or near their edges, and where its own levels pointed to a narrower gap. So a place that symmetry doesn't fix is usually taken from those bands, and is only rough.", "Coordinates of k are in the reciprocal axes of the conventional cell."], "structure": {"cell": {"a": 6.236, "c": 29.892}, "sites": [["Cs", "6c", 0, 0, 0.1313], ["Cs", "6c", 0, 0, 0.2835], ["Ca", "3a", 0, 0, 0], ["Mg", "3b", 0, 0, 0.5], ["Mg", "6c", 0, 0, 0.409], ["F", "18h", 0.1383, 0.8617, 0.4565], ["F", "18h", 0.1573, 0.8427, 0.6246]], "relaxed_in": "r²SCAN", "starting_structure": "a measured one from the Crystallography Open Database"}, "values": {"band_gap_eV": 9.19, "gap_type": "indirect, but nearly direct", "valence_top_at": "near k = (0.14, 0, 0)", "conduction_bottom_at": "Γ", "least_direct_gap_eV": 9.22, "least_direct_gap_at": "Γ", "band_gap_with_spin_orbit_eV": 9.18}, "ground_state": {"method": "r²SCAN", "program": "dft", "energy_above_hull_meV_per_atom": 0, "band_gap_eV": 7.98, "magnetic_order": "none"}, "notes_on_the_results": {"notes": ["At their nearest, the two edges' k-points lie 0.17 Å⁻¹ apart.", "The gap with spin–orbit coupling is HSE06's, less the 0.01 eV that the coupling takes from the gap in r²SCAN on this structure."], "on_the_method": {"known_error": "In our tests on 19 halides to which it gave over 6 eV, HSE06 was 2 eV narrower than the measured gap on average."}}, "run_times": {"this_property": ["HSE06 single point with band energies (20 atoms, 25 k-points, bands at 4 k-points): 30 s on 16 vCPUs (AMD EPYC).", "r²SCAN+SOC single point with band energies (20 atoms, 32 k-points, with a search for the band edges over many further k-points): 18 s on 16 vCPUs (AMD EPYC).", "Together these used 13 vCPU-minutes.", "Of these, the runs added for a study of the band edges with spin–orbit coupling (methods run: r²SCAN+SOC) used 4.8 vCPU-minutes.", "A calculation may also rest on runs that weren't added for it."]}}